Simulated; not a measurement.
{"material": "amorphous SiO₂/largely crystalline HfO₂ with an oxide layer of 50% B and 50% La", "family": "dipole layers between amorphous silica and largely crystalline hafnia", "design": {"dopant": "B", "codopant": "La", "share": 50}, "added_cations_1e14_per_cm2": {"B": 3.63, "La": 3.63}, "method": "Learned potentials made this structure. NEP89 quenched the two films, and PET-MAD relaxed them, and then, with every mass set to 25 u, melted the middle of the stack at 5000 K, held it at 3200 K for 4.5 ps, cooled it to 1400 K in 9 ps and then to 100 K, and relaxed it. r²SCAN at 500 eV (PAW, Γ point, dipole correction) then relaxed it for up to 12 steps, towards 0.12 eV/Å. Atoms tagged 0 stayed where the potentials put them, and those tagged 2 moved as one body. The undoped stacks' and crystalline oxides' values were calculated beforehand in the DFT code, with the same PAW files. A threshold shift is the vacuum step of a blank, which is the same stack with a layer of HfO₂, less this stack's.", "check_against_measurements": "This method missed its check: for six elements, differences between mean shifts were 0.32 V off, where 0.25 was allowed and predicting no change gives 0.44. That supports a large change's direction, and not its size. The other quantities are unchecked.", "limits": "There is no silicon channel, gate metal or fixed charge, and the layer was put at the interface by hand. The potentials have no explicit long-range electrostatics. PET-MAD's energies favour large dipoles more than r²SCAN's do, so it probably exaggerates differences between layers. The slab's free faces can set its gap. The melt's height is fixed by an assumed volume for each oxide, which the added thickness mostly repeats.", "note": "This is one small glass. Its step scatters from glass to glass by 0.6 to 1.2 V, depending on the layer, so only the mean of many is a prediction. A state's shares are as the DFT code divides it among the atoms, and another division would give other shares.", "zero_of_the_shifts": "The blank only adds HfO₂ to HfO₂, which should shift nothing, yet its vacuum step lies 0.26 ± 0.05 V from that of the stack with no layer, for an unknown cause. So the zero of these shifts is unsure by about that much, and those from the blank were mostly more negative than the measured ones.", "threshold_shift_of_all_cells_V": {"mean": -0.439, "standard_error": 0.071, "cells": 127, "mean_from_the_stack_with_no_layer": -0.179}, "r2SCAN": {"vacuum_step_hafnia_less_silica_eV": -0.144, "slab_gap_eV": 4.211, "highest_filled_state_shares": {"O": 0.95, "Si": 0.0, "Hf": 0.01, "La": 0.02, "B": 0.02}, "lowest_empty_state_shares": {"O": 0.7, "Si": 0.22, "Hf": 0.01, "La": 0.05, "B": 0.02}, "threshold_shift_V": -1.713, "largest_force_left_eV_per_angstrom": 1.3, "dopants": {"B": {"effective_coordination_number": 2.94, "oxygen_bond_angstrom": 1.374, "share_of_its_oxygens_on_Si": 0.18, "share_of_its_oxygens_on_Hf": 0.45}, "La": {"effective_coordination_number": 5.26, "oxygen_bond_angstrom": 2.398, "share_of_its_oxygens_on_Si": 0.15, "share_of_its_oxygens_on_Hf": 0.75}}, "Si_O_Si_bridges": 46, "oxygens_on_one_Si": 4, "O_O_bonds": 0}, "structure_from_the_learned_potentials": {"cell_angstrom": [10.5, 10.5, 29.0], "elements": "O O Si O Si O O O O O Si Si O O O O O O O Si O O Si O O O O O Si O O O O Si O Si O Si O O Si O O O Si O O O Si O Si Si Si Si Si O O O O O O O O O Si Si Si Si O Si O Si Hf O O O Hf Hf O O O O O O Hf Hf O O O O O O O O O O O O O O O Hf Hf O O Hf Hf O O Hf Hf O O O Hf O O Hf Hf Hf O Hf O O O O O Hf O O Hf Hf O Hf O O O O Hf Hf O O Hf Hf La O B B O O La O O La O O O B B O O La O O", "tags": "00010011011110000011101100110101000001010110010010111111110011111000000011221221212122212111122122222211211112222122112211212112221121111212111211111111111111111111", "positions_angstrom": [[3.497, 2.172, 6.218], [4.709, 10.22, 8.545], [0.591, 2.062, 8.58], [7.493, 2.653, 9.304], [2.102, 1.363, 6.228], [1.678, 7.81, 5.12], [0.771, 2.216, 10.186], [2.944, 3.612, 10.671], [9.574, 1.588, 8.236], [8.686, 0.781, 10.582], [6.706, 4.015, 9.709], [9.881, 4.747, 11.475], [5.464, 3.675, 10.697], [1.025, 2.388, 5.562], [9.637, 4.157, 6.311], [4.038, 8.484, 5.772], [7.383, 0.137, 8.187], [5.687, 0.768, 6.378], [4.805, 8.195, 10.82], [4.165, 4.5, 11.3], [10.185, 5.609, 10.089], [10.448, 8.305, 8.853], [4.64, 0.996, 9.535], [7.452, 5.14, 10.616], [1.365, 6.654, 7.5], [8.922, 6.267, 7.931], [8.445, 7.512, 10.31], [2.357, 7.804, 9.768], [2.509, 8.99, 5.878], [9.788, 1.227, 12.932], [2.26, 10.498, 5.353], [3.338, 0.872, 10.484], [4.19, 7.248, 8.148], [8.236, 1.189, 9.055], [9.948, 6.637, 5.585], [6.011, 10.142, 7.519], [7.526, 5.428, 5.891], [3.906, 7.297, 9.771], [5.747, 3.474, 6.292], [6.121, 9.609, 12.579], [4.978, 2.168, 6.832], [9.073, 5.84, 12.389], [0.806, 4.219, 12.04], [4.911, 2.234, 8.475], [9.001, 5.64, 6.439], [6.786, 7.116, 12.363], [5.216, 6.1, 6.252], [1.629, 1.094, 7.776], [1.636, 3.003, 11.325], [0.963, 3.523, 7.94], [5.451, 8.125, 12.332], [9.553, 6.93, 9.257], [5.983, 0.657, 12.157], [3.138, 0.789, 12.116], [7.894, 6.456, 11.414], [4.1, 5.834, 10.374], [4.067, 4.707, 12.876], [2.629, 9.832, 12.516], [6.573, 4.87, 8.345], [2.074, 9.091, 7.43], [7.246, 1.569, 12.644], [5.896, 0.828, 10.552], [9.032, 3.317, 11.528], [4.582, 1.213, 12.8], [8.663, 1.785, 11.854], [6.244, 4.941, 6.738], [4.938, 7.596, 6.78], [1.471, 7.997, 8.426], [6.199, 8.6, 7.052], [1.042, 6.544, 5.901], [1.518, 5.007, 5.618], [0.704, 3.779, 6.337], [9.877, 9.167, 19.612], [4.557, 5.261, 20.108], [6.34, 6.505, 22.065], [9.84, 3.982, 21.875], [6.204, 4.006, 19.644], [8.09, 5.389, 22.357], [8.086, 9.268, 23.811], [5.601, 3.069, 17.878], [6.34, 3.98, 21.873], [8.709, 6.336, 16.514], [2.84, 6.504, 22.066], [7.839, 8.237, 19.124], [4.589, 5.39, 22.357], [1.088, 0.142, 22.343], [8.093, 6.83, 23.877], [10.064, 7.162, 19.395], [9.839, 1.261, 22.057], [5.815, 8.215, 16.324], [7.872, 2.792, 19.646], [6.402, 0.371, 18.387], [3.26, 10.186, 18.016], [4.587, 9.269, 23.815], [4.59, 6.829, 23.88], [1.091, 4.772, 20.161], [6.337, 9.233, 21.861], [4.588, 4.016, 23.826], [9.84, 6.507, 22.055], [4.587, 1.574, 23.872], [9.84, 9.236, 21.859], [6.34, 7.979, 23.448], [4.396, 6.433, 18.045], [0.65, 6.013, 16.313], [2.84, 9.23, 21.861], [8.262, 6.418, 18.511], [8.251, 1.31, 18.332], [1.11, 10.255, 20.222], [8.21, 10.497, 20.235], [1.088, 5.39, 22.356], [9.84, 7.977, 23.442], [1.09, 4.016, 23.828], [1.089, 1.573, 23.874], [6.374, 5.664, 18.261], [2.84, 7.979, 23.448], [2.839, 1.256, 22.056], [8.104, 5.205, 20.2], [4.52, 1.375, 18.541], [9.84, 2.723, 23.455], [6.339, 2.722, 23.453], [1.849, 7.946, 13.731], [2.825, 9.067, 19.676], [8.088, 4.015, 23.829], [1.11, 8.722, 18.304], [2.838, 3.98, 21.872], [4.922, 8.187, 19.039], [3.184, 7.542, 16.788], [4.588, 0.14, 22.341], [1.085, 6.828, 23.877], [6.339, 1.257, 22.059], [1.188, 6.612, 18.238], [2.951, 3.925, 19.703], [8.089, 1.574, 23.876], [4.224, 9.378, 16.361], [2.655, 2.291, 18.526], [4.654, 2.709, 20.128], [2.715, 7.121, 19.476], [1.088, 9.268, 23.814], [9.756, 3.832, 19.75], [8.089, 0.143, 22.342], [4.671, 0.967, 16.408], [0.453, 1.022, 15.145], [6.347, 9.401, 19.75], [2.839, 2.722, 23.451], [1.1, 0.746, 17.519], [3.038, 9.694, 14.844], [8.394, 3.522, 15.879], [2.49, 9.114, 13.72], [9.876, 5.033, 18.121], [9.502, 10.286, 17.946], [2.791, 6.198, 14.685], [10.189, 2.186, 18.775], [4.509, 10.46, 20.226], [5.349, 3.04, 15.624], [2.821, 5.091, 18.045], [4.772, 5.418, 15.967], [8.167, 2.33, 16.563], [9.872, 5.385, 16.505], [10.404, 1.15, 14.051], [7.336, 4.099, 15.207], [4.682, 7.578, 13.61], [6.635, 6.522, 15.108], [9.629, 4.134, 15.868], [2.022, 1.913, 12.477]]}, "structure_after_r2SCAN": {"cell_angstrom": [10.5, 10.5, 29.0], "elements": "O O Si O Si O O O O O Si Si O O O O O O O Si O O Si O O O O O Si O O O O Si O Si O Si O O Si O O O Si O O O Si O Si Si Si Si Si O O O O O O O O O Si Si Si Si O Si O Si Hf O O O Hf Hf O O O O O O Hf Hf O O O O O O O O O O O O O O O Hf Hf O O Hf Hf O O Hf Hf O O O Hf O O Hf Hf Hf O Hf O O O O O Hf O O Hf Hf O Hf O O O O Hf Hf O O Hf Hf La O B B O O La O O La O O O B B O O La O O", "tags": "00010011011110000011101100110101000001010110010010111111110011111000000011221221212122212111122122222211211112222122112211212112221121111212111211111111111111111111", "positions_angstrom": [[3.497, 2.172, 6.218], [4.709, 10.22, 8.545], [0.591, 2.062, 8.58], [7.519, 2.661, 9.256], [2.102, 1.363, 6.228], [1.678, 7.81, 5.12], [0.773, 2.238, 10.177], [2.897, 3.753, 10.469], [9.574, 1.588, 8.236], [8.691, 0.822, 10.59], [6.715, 3.989, 9.679], [9.889, 4.8, 11.475], [5.46, 3.596, 10.613], [1.025, 2.388, 5.562], [9.637, 4.157, 6.311], [4.038, 8.484, 5.772], [7.383, 0.137, 8.187], [5.687, 0.768, 6.378], [4.8, 8.319, 10.756], [4.19, 4.479, 11.152], [10.178, 5.664, 10.091], [10.448, 8.305, 8.853], [4.637, 1.005, 9.511], [7.422, 5.114, 10.604], [1.365, 6.654, 7.5], [8.922, 6.267, 7.931], [8.38, 7.525, 10.243], [2.353, 7.759, 9.762], [2.509, 8.99, 5.878], [9.763, 1.306, 12.95], [2.26, 10.498, 5.353], [3.332, 0.932, 10.431], [4.19, 7.248, 8.148], [8.236, 1.189, 9.055], [9.948, 6.637, 5.585], [6.011, 10.142, 7.519], [7.526, 5.428, 5.891], [3.922, 7.336, 9.767], [5.747, 3.474, 6.292], [6.356, 9.652, 12.422], [4.978, 2.168, 6.832], [9.02, 5.892, 12.354], [0.834, 4.293, 11.988], [4.911, 2.234, 8.475], [9.001, 5.64, 6.439], [6.695, 7.092, 12.252], [5.216, 6.1, 6.252], [1.629, 1.094, 7.776], [1.667, 3.098, 11.236], [0.963, 3.523, 7.94], [5.519, 8.262, 12.232], [9.542, 6.954, 9.245], [6.032, 0.68, 12.064], [3.112, 0.824, 12.056], [7.847, 6.461, 11.336], [4.272, 5.895, 10.373], [4.086, 4.573, 12.722], [2.486, 9.92, 12.409], [6.573, 4.87, 8.345], [2.074, 9.091, 7.43], [7.212, 1.677, 12.572], [5.922, 0.848, 10.475], [9.053, 3.371, 11.494], [4.605, 1.129, 12.724], [8.681, 1.85, 11.854], [6.244, 4.941, 6.738], [4.938, 7.596, 6.78], [1.471, 7.997, 8.426], [6.199, 8.6, 7.052], [1.042, 6.544, 5.901], [1.518, 5.007, 5.618], [0.704, 3.779, 6.337], [10.339, 8.757, 18.925], [5.004, 4.825, 19.389], [6.802, 6.076, 21.349], [10.302, 3.553, 21.16], [6.654, 3.579, 18.926], [8.552, 4.961, 21.642], [8.548, 8.84, 23.095], [6.011, 2.69, 17.16], [6.802, 3.552, 21.158], [9.144, 6.014, 15.934], [3.302, 6.076, 21.351], [8.299, 7.865, 18.419], [5.051, 4.962, 21.641], [1.55, -0.287, 21.627], [8.555, 6.401, 23.162], [10.479, 6.727, 18.796], [10.301, 0.833, 21.341], [6.184, 7.866, 15.941], [8.314, 2.372, 18.884], [6.872, -0.023, 17.661], [3.794, 9.728, 17.356], [5.049, 8.841, 23.099], [5.052, 6.4, 23.164], [1.535, 4.388, 19.411], [6.799, 8.804, 21.146], [5.05, 3.587, 23.11], [10.302, 6.078, 21.34], [5.05, 1.145, 23.156], [10.302, 8.807, 21.144], [6.802, 7.551, 22.732], [4.84, 6.068, 17.442], [1.035, 5.586, 15.746], [3.302, 8.802, 21.145], [8.695, 6.027, 17.928], [8.739, 0.88, 17.6], [1.577, 9.869, 19.51], [8.679, 10.108, 19.519], [1.551, 4.961, 21.64], [10.302, 7.549, 22.726], [1.552, 3.587, 23.112], [1.551, 1.145, 23.158], [6.831, 5.294, 17.569], [3.302, 7.55, 22.732], [3.301, 0.828, 21.34], [8.539, 4.755, 19.521], [4.997, 0.946, 17.828], [10.302, 2.294, 22.739], [6.801, 2.294, 22.738], [1.895, 7.773, 13.274], [3.307, 8.616, 19.005], [8.55, 3.587, 23.114], [1.562, 8.245, 17.709], [3.3, 3.552, 21.156], [5.351, 7.714, 18.588], [3.584, 7.221, 16.234], [5.05, -0.288, 21.626], [1.547, 6.4, 23.162], [6.801, 0.828, 21.343], [1.617, 6.125, 17.716], [3.409, 3.48, 18.982], [8.551, 1.145, 23.16], [4.585, 9.015, 15.582], [3.139, 1.866, 17.79], [5.124, 2.284, 19.415], [3.149, 6.66, 18.855], [1.55, 8.84, 23.098], [10.189, 3.366, 19.043], [8.551, -0.285, 21.626], [5.056, 0.558, 15.651], [1.001, 1.29, 14.784], [6.798, 9.011, 19.042], [3.301, 2.294, 22.736], [1.638, 0.213, 16.818], [2.724, 9.521, 14.741], [8.691, 3.18, 15.238], [2.336, 9.017, 13.516], [10.239, 4.568, 17.426], [9.966, 9.839, 17.22], [2.923, 6.031, 14.335], [10.647, 1.745, 18.083], [4.985, 10.079, 19.525], [5.45, 2.838, 14.973], [3.26, 4.671, 17.355], [5.131, 5.159, 15.416], [8.619, 1.952, 15.854], [10.235, 4.984, 15.927], [10.623, 1.386, 13.914], [7.579, 3.732, 14.655], [4.682, 7.977, 13.548], [7.084, 6.182, 14.781], [9.904, 3.847, 15.114], [2.136, 2.072, 12.4]]}, "run_times": ["melt and quench of 2 cells with the learned potential PET-MAD, 64 runs (164 atoms): 2,577 to 6,967 s each on 4 vCPUs (AMD EPYC, Intel Xeon).", "r²SCAN relaxation, 128 runs (164 atoms): 108 to 1,309 s each on 16 vCPUs (AMD EPYC, Intel Xeon).", "HSE06 single point, 4 runs (164 atoms): 462 to 639 s each on 16 vCPUs (AMD EPYC)."]}